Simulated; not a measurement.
{"formula": "Sb2O3", "space_group": "Pccn", "property": "point defect", "of": {"defect": "interstitial O"}, "method": {"name": "HSE06 supercell at one k-point, with the atoms held where r²SCAN left them after a search in PBEsol, and corrected for its size", "program": "VASP 6.6.1, with our DFT code for the band gap and the permittivities, and pydefect 0.10.1 for the correction"}, "notes": ["VASP then ran HSE06 on four of the defect's structures and on the perfect cell, with the atoms held. Those are the states that were stable in r²SCAN or might become so, and the hybrid hasn't tested any other charge. The valence-band top is the perfect cell's highest level, moved by r²SCAN's step from its k-point to the true top, and the gap of 3.2 eV is HSE06's by our DFT code. These values leave out spin–orbit coupling, which hardly changes the ground state's gap.", "Only its likeliest places were calculated, so a lower one may have been missed. Only the nearest neighbours are listed, so longer bonds may be left out.", "The remaining notes are on the crystal's structure and ground state.", "The gap in r²SCAN is typically 20 to 30% too narrow, by our tests."], "caution": "Some of these results are doubtful; see the notes after them.", "values": {"host_band_gap_eV": 3.19, "stable_charges": [0, -2], "further_charges_may_be_stable": true, "transition_levels": [{"charges": "0/-2", "above_valence_band_eV": 1.57, "below_conduction_band_eV": 1.62}]}, "structure": {"cell": {"a": 5.029, "b": 12.519, "c": 5.438}, "sites": [["Sb", "8e", 0.0465, 0.1274, 0.1786], ["O", "4c", 0.25, 0.25, 0.0247], ["O", "8e", 0.152, 0.0592, 0.8567]], "relaxed_in": "r²SCAN", "starting_structure": "a measured one from the Crystallography Open Database"}, "ground_state": {"method": "r²SCAN", "program": "our DFT code", "energy_above_hull_meV_per_atom": 0, "magnetic_order": "none"}, "notes_on_the_results": {"notes": ["Charges from 0 to −2 were calculated, in a supercell of 80 atoms whose images lie 10.9 Å apart. There, at one mean-value k-point, away from Γ, VASP relaxed eleven defect structures with PBEsol, and then, with r²SCAN, the best at each charge that the defect held. A relaxation stops, often at its first step in the second functional, once it is predicted to gain under 4 meV more in the first or 8 meV in the second, and that gain is counted. One that runs out of steps may have up to 50 meV left. The size correction (after Kumagai and Oba) uses a static permittivity taken as 13 to over 200 by axis. In our DFT code's perturbation theory with r²SCAN a polar vibration is too near zero in frequency to fix the permittivity, and that vibration is taken as real and very soft.", "As the Fermi level rises through the gap, the defect's charge goes from 0 to −2. (0/−2) lies 1.57 eV above the valence-band top and 1.62 eV below the conduction-band bottom. It takes more than one electron at once (negative U), and there the charge −1 lies 0.24 eV higher. No positive state was found to be stable in the gap.", "Counting from the valence-band top, the study from r²SCAN's energies, in the same gap, has (0/−2) at 1.51 eV.", "At a charge of −2, it has 2 Sb at 2.01 to 2.10 Å. At a charge of 0, it has 1 Sb at 1.85 Å.", "At a charge of −2, HSE06 leaves a force of 0.7 eV/Å, net of any in the perfect cell, on an atom, so that state might gain up to some tenths of an eV by relaxing.", "No run was made at a positive charge, since the search stops where PBEsol shows no level of the defect's own for more holes, so such a state isn't ruled out.", "HSE06 often makes so wide a gap too narrow, by a few tenths of an eV or, in the widest, by over 2 eV, so levels may lie further from one edge or both than is given, and one just inside the true gap may be missed.", "Another form of this crystal is 2 meV per atom lower, so this one may be unstable to a distortion that this supercell can't hold."], "on_the_method": {"known_error": "This sort of defect wasn't checked systematically, but donors' levels deeper than 0.1 eV were 0.3 eV from measured ones on average, and anion vacancies' 0.5 eV."}}, "run_times": {"this_property": ["Our DFT code, r²SCAN single point, 2 runs (20 atoms): 15 s (36 k-points) and 28 s (120 k-points) on 4 vCPUs (AMD EPYC).", "Our DFT code, HSE06 single point (20 atoms, 36 k-points): 77 s on 16 vCPUs (AMD EPYC).", "Our DFT code, r²SCAN single point with band energies (20 atoms, 64 k-points, bands at 4 k-points): 23 s on 4 vCPUs (AMD EPYC).", "Our DFT code, r²SCAN DFPT Γ-point phonons, permittivity and Born charges with their ground state (20 atoms, 48 k-points, further k-points of its own for the field's response): 67 s on 16 vCPUs (AMD EPYC).", "Our DFT code, r²SCAN DFPT Γ-point phonons with their ground state (20 atoms, 160 k-points): 1.9 min on 16 vCPUs (AMD EPYC).", "pydefect, finite-size charge corrections, 16 runs: 3 to 12 s each on 4 vCPUs, summing to 70 s.", "Its runs, timed or not, include those on the perfect crystal, and the semilocal search for the defect's structures."]}}